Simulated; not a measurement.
{"material": "amorphous Dy₀.₇Si₀.₃O₁.₆₅ on 4H-SiC", "family": "amorphous insulators on GaN and silicon carbide", "design": {"channel": "4H-SiC", "host": "Dy", "guest": "Si", "share": 0.3, "nitrogen": 0}, "what": "one cell of amorphous Dy₀.₇Si₀.₃O₁.₆₅", "formula": "Dy28O66Si12", "method": "Quenched from the melt with the learned potential PET-MAD, which also gave the vibrations, and relaxed with its cell in r²SCAN (our DFT code). The gap with vibrations is from one snapshot, so its difference from the gap at rest is noisy. A gap is at Γ. It passes over one filled level for every 20 anions, and up to as many empty ones that are spread over fewer than ten atoms. The optical permittivity is from r²SCAN in VASP.", "check_against_measurements": {"summary": "Barriers for holes were compared with 18 photoemission values from three groups, mostly of simple oxides on GaN. A change of insulator within one group's values was 0.63 eV off, against 1.03 eV for predicting no change, but among the metal oxides alone it was hardly better than predicting no change. Barriers for electrons failed the same check (1.6 eV off, no better than no change), and oxynitrides, the interface's own dipole and the other properties are unchecked.", "properties": {"barrier for holes": {"bar": "missed, with an error in a change of 0.63 eV, where 0.5 was allowed and predicting no change gives 1.03", "least_change_taken_as_resolved": "0.65 eV"}}, "failed": {"barrier for electrons": "an error in a change of 1.63 eV, against a bar of 0.50 and 1.60 for predicting no change"}}, "known_limit": "Against 12 measured cases on GaN and SiC, ten of this method's conduction edges were within about 0.8 eV, as often high as low. MgO's was about 3 eV too low, and that of an oxide of Al and Ti 1.5 eV too high. So a change in the barrier for electrons between insulators was no better than predicting none. Where our DFT code holds a lanthanide's 4f shell in the core, it uses pslibrary's PAW files with an added f projector. That projector was set by agreement with VASP, so a repeat in VASP isn't wholly independent.", "caveats": ["The learned potential treated Dy as Y. DFT has Dy with its 4f shell in the core, so the edges leave out any 4f levels.", "By our own rule, a cell is partly crystallised if its cations' strongest Bragg peak is over half a perfect crystal's. Glassy ones have 0.15 to 0.4 of it, and some lie between.", "The hybrid's gaps of these glasses can miss those of real films by about 2 eV either way. Silica's is 9.9 eV against a measured 8.9 (Afanas'ev and Stesmans, 2000), and MgO's barriers on GaN are 2.3 eV for holes and 0.1 for electrons, against a measured 1.2 and 2.8 (Supardan and colleagues, 2019)."], "quench_ps": 13.8, "partly_crystallised": false, "density_g_cm3": 6.806, "optical_permittivity_zz": 3.361, "gap_ev": {"r2scan": 4.484, "hse06": 5.496, "dielectric_dependent_pbe0": 6.678, "dielectric_dependent_pbe0_with_vibrations": 6.599}, "cations": {"Dy": {"anions_around": 6.714, "median_bond_angstrom": 2.333}, "Si": {"anions_around": 4.0, "median_bond_angstrom": 1.627}}, "largest_force_left_ev_angstrom": 0.042, "structure_from_learned_potential": {"lattice_angstrom": [[11.36, 0.0, 0.0], [0.0, 11.36, 0.0], [0.0, 0.0, 11.36]], "sites_fractional": [["O", 0.8777, 0.2245, 0.6875], ["Si", 0.6941, 0.9957, 0.8693], ["O", 0.2226, 0.9198, 0.7771], ["O", 0.3805, 0.0363, 0.6308], ["Dy", 0.8436, 0.0832, 0.1398], ["Dy", 0.2129, 0.4669, 0.2175], ["Dy", 0.5401, 0.3823, 0.1295], ["Dy", 0.7624, 0.2846, 0.9034], ["Dy", 0.9019, 0.8215, 0.0029], ["Dy", 0.9267, 0.4254, 0.4209], ["O", 0.1646, 0.6412, 0.3286], ["O", 0.5576, 0.0361, 0.8912], ["O", 0.7131, 0.2422, 0.1114], ["O", 0.0981, 0.5191, 0.8328], ["O", 0.0426, 0.0683, 0.66], ["O", 0.5699, 0.5869, 0.1029], ["O", 0.4838, 0.9984, 0.4303], ["Dy", 0.1238, 0.6696, 0.516], ["O", 0.9688, 0.0433, 0.3095], ["O", 0.3661, 0.4517, 0.0918], ["O", 0.523, 0.8029, 0.2189], ["O", 0.8963, 0.6216, 0.3394], ["O", 0.3955, 0.0226, 0.1764], ["Dy", 0.193, 0.9538, 0.5811], ["O", 0.8332, 0.6889, 0.8828], ["O", 0.1472, 0.3354, 0.0768], ["O", 0.0159, 0.5196, 0.1579], ["O", 0.7098, 0.8091, 0.3913], ["O", 0.0169, 0.746, 0.1842], ["O", 0.7628, 0.1352, 0.3306], ["O", 0.2459, 0.572, 0.646], ["O", 0.0675, 0.7521, 0.7271], ["Dy", 0.714, 0.5628, 0.9694], ["Si", 0.9304, 0.6224, 0.2014], ["Si", 0.8063, 0.334, 0.1704], ["Si", 0.1614, 0.7229, 0.212], ["O", 0.3967, 0.2611, 0.7981], ["O", 0.5535, 0.8112, 0.6281], ["O", 0.3309, 0.4865, 0.8531], ["Si", 0.8761, 0.0944, 0.4058], ["O", 0.221, 0.8508, 0.2329], ["Dy", 0.3886, 0.847, 0.3426], ["Si", 0.7486, 0.2568, 0.6258], ["O", 0.4313, 0.2198, 0.0615], ["O", 0.235, 0.6485, 0.1158], ["O", 0.8426, 0.4573, 0.8419], ["O", 0.8456, 0.9839, 0.4933], ["Dy", 0.5405, 0.9195, 0.0726], ["Dy", 0.4178, 0.6875, 0.6159], ["O", 0.9571, 0.2504, 0.9265], ["Si", 0.1606, 0.8003, 0.8267], ["Dy", 0.6511, 0.9418, 0.5257], ["Dy", 0.6746, 0.7601, 0.7682], ["O", 0.6826, 0.1518, 0.5545], ["O", 0.723, 0.9603, 0.7324], ["Dy", 0.0987, 0.1925, 0.2097], ["Si", 0.0001, 0.1972, 0.6125], ["O", 0.5187, 0.2188, 0.2601], ["Dy", 0.2442, 0.2962, 0.465], ["O", 0.8181, 0.7346, 0.649], ["O", 0.1033, 0.3518, 0.3454], ["Dy", 0.8907, 0.843, 0.3473], ["Si", 0.2264, 0.5588, 0.7861], ["O", 0.5549, 0.4647, 0.3402], ["O", 0.7648, 0.3941, 0.2905], ["O", 0.2871, 0.2216, 0.2518], ["Dy", 0.3004, 0.3114, 0.9611], ["Dy", 0.3876, 0.0752, 0.8145], ["O", 0.9454, 0.1993, 0.4762], ["O", 0.4383, 0.2289, 0.4948], ["Dy", 0.2352, 0.9446, 0.0563], ["O", 0.9924, 0.5368, 0.5565], ["O", 0.8128, 0.6566, 0.1286], ["Dy", 0.4005, 0.6308, 0.9994], ["Dy", 0.5103, 0.4122, 0.7649], ["Si", 0.454, 0.5144, 0.4283], ["Dy", 0.0421, 0.0905, 0.8871], ["Dy", 0.9255, 0.5894, 0.7318], ["Dy", 0.6377, 0.6641, 0.2778], ["O", 0.0403, 0.8436, 0.5019], ["O", 0.2906, 0.7983, 0.5186], ["O", 0.8187, 0.4257, 0.0625], ["O", 0.9404, 0.9348, 0.8517], ["Dy", 0.6296, 0.2725, 0.4025], ["O", 0.4803, 0.4992, 0.5708], ["O", 0.9268, 0.2635, 0.1901], ["Dy", 0.0004, 0.4234, 0.9795], ["O", 0.3271, 0.4586, 0.3924], ["O", 0.7778, 0.0861, 0.9395], ["O", 0.8187, 0.9023, 0.1642], ["O", 0.2611, 0.0871, 0.4536], ["Dy", 0.9197, 0.8932, 0.6667], ["O", 0.7677, 0.3612, 0.5295], ["O", 0.6644, 0.2957, 0.733], ["O", 0.5984, 0.3974, 0.9416], ["O", 0.3919, 0.8412, 0.9966], ["Si", 0.4058, 0.1663, 0.1927], ["O", 0.5531, 0.6169, 0.8276], ["O", 0.109, 0.2847, 0.6073], ["Si", 0.4001, 0.0925, 0.5008], ["O", 0.2635, 0.6943, 0.8341], ["O", 0.1147, 0.8195, 0.9603], ["O", 0.2391, 0.1085, 0.9385], ["O", 0.4598, 0.6601, 0.4113], ["O", 0.0451, 0.0482, 0.0793], ["O", 0.6922, 0.8689, 0.9431]]}, "structure_after_r2scan": {"lattice_angstrom": [[11.253, -0.091, 0.085], [-0.091, 11.414, -0.015], [0.085, -0.015, 11.29]], "sites_fractional": [["O", 0.8756, 0.2234, 0.6892], ["Si", 0.7007, 0.9961, 0.8687], ["O", 0.2255, 0.9222, 0.7815], ["O", 0.3866, 0.0381, 0.6334], ["Dy", 0.8431, 0.0809, 0.1391], ["Dy", 0.2124, 0.4681, 0.2195], ["Dy", 0.5395, 0.384, 0.1302], ["Dy", 0.7623, 0.2836, 0.9027], ["Dy", 0.9033, 0.8202, 0.0033], ["Dy", 0.9261, 0.4264, 0.4155], ["O", 0.1649, 0.642, 0.3288], ["O", 0.5656, 0.042, 0.8932], ["O", 0.7121, 0.2371, 0.108], ["O", 0.0955, 0.5246, 0.8358], ["O", 0.0421, 0.0692, 0.6615], ["O", 0.5696, 0.5869, 0.1039], ["O", 0.4841, 0.0007, 0.4279], ["Dy", 0.1233, 0.6723, 0.5168], ["O", 0.969, 0.0456, 0.3066], ["O", 0.3661, 0.4523, 0.0916], ["O", 0.5215, 0.8003, 0.2178], ["O", 0.8823, 0.627, 0.3412], ["O", 0.396, 0.0227, 0.1727], ["Dy", 0.1945, 0.9534, 0.5857], ["O", 0.8341, 0.6895, 0.8808], ["O", 0.146, 0.338, 0.0794], ["O", 0.0088, 0.5147, 0.1708], ["O", 0.7048, 0.8132, 0.3933], ["O", 0.0164, 0.7435, 0.1852], ["O", 0.7623, 0.1344, 0.3314], ["O", 0.2427, 0.5706, 0.6439], ["O", 0.0717, 0.7539, 0.7227], ["Dy", 0.7147, 0.5615, 0.9682], ["Si", 0.9256, 0.6225, 0.2045], ["Si", 0.804, 0.3301, 0.1687], ["Si", 0.1617, 0.7214, 0.2103], ["O", 0.3969, 0.2626, 0.7965], ["O", 0.5523, 0.8131, 0.6333], ["O", 0.3294, 0.4877, 0.852], ["Si", 0.8762, 0.0949, 0.4059], ["O", 0.2232, 0.8491, 0.2295], ["Dy", 0.3877, 0.8476, 0.3433], ["Si", 0.7477, 0.2561, 0.6261], ["O", 0.4294, 0.2223, 0.0599], ["O", 0.2324, 0.645, 0.1127], ["O", 0.8413, 0.4569, 0.8415], ["O", 0.8457, 0.9841, 0.4933], ["Dy", 0.5419, 0.9191, 0.074], ["Dy", 0.4159, 0.688, 0.6163], ["O", 0.9609, 0.2549, 0.9242], ["Si", 0.1629, 0.8001, 0.8258], ["Dy", 0.648, 0.9447, 0.5276], ["Dy", 0.6749, 0.7598, 0.7694], ["O", 0.6802, 0.1512, 0.5556], ["O", 0.7274, 0.9591, 0.7306], ["Dy", 0.0976, 0.1922, 0.2071], ["Si", 0.0006, 0.1972, 0.6143], ["O", 0.5186, 0.2197, 0.2581], ["Dy", 0.2438, 0.2938, 0.4637], ["O", 0.8183, 0.7303, 0.6474], ["O", 0.1028, 0.3487, 0.3455], ["Dy", 0.8888, 0.8445, 0.3474], ["Si", 0.226, 0.5601, 0.7854], ["O", 0.5567, 0.4671, 0.3408], ["O", 0.7623, 0.3902, 0.2896], ["O", 0.2858, 0.2177, 0.2536], ["Dy", 0.2995, 0.3132, 0.9608], ["Dy", 0.3932, 0.0788, 0.8181], ["O", 0.9475, 0.1986, 0.4773], ["O", 0.4403, 0.2305, 0.4942], ["Dy", 0.2345, 0.9444, 0.0524], ["O", 0.9914, 0.5362, 0.5526], ["O", 0.8127, 0.6544, 0.1251], ["Dy", 0.4042, 0.6295, 0.9979], ["Dy", 0.5114, 0.4141, 0.7641], ["Si", 0.4541, 0.5149, 0.4297], ["Dy", 0.0385, 0.091, 0.8857], ["Dy", 0.9259, 0.588, 0.7309], ["Dy", 0.6379, 0.6646, 0.2792], ["O", 0.0414, 0.8452, 0.5003], ["O", 0.292, 0.7995, 0.5206], ["O", 0.8149, 0.4231, 0.0613], ["O", 0.9442, 0.9293, 0.8494], ["Dy", 0.629, 0.2716, 0.4023], ["O", 0.4801, 0.501, 0.5724], ["O", 0.9261, 0.2632, 0.1868], ["Dy", 0.0001, 0.4253, 0.9835], ["O", 0.3267, 0.4578, 0.3922], ["O", 0.7906, 0.0846, 0.936], ["O", 0.8159, 0.8997, 0.1664], ["O", 0.2617, 0.0863, 0.4586], ["Dy", 0.9199, 0.8906, 0.6641], ["O", 0.7699, 0.3597, 0.5293], ["O", 0.6626, 0.2955, 0.734], ["O", 0.5965, 0.397, 0.9415], ["O", 0.3936, 0.842, 0.9952], ["Si", 0.4055, 0.1657, 0.191], ["O", 0.5536, 0.6163, 0.8325], ["O", 0.1112, 0.2852, 0.6114], ["Si", 0.4021, 0.0941, 0.5023], ["O", 0.2673, 0.6962, 0.829], ["O", 0.1145, 0.8144, 0.9609], ["O", 0.2379, 0.1108, 0.9397], ["O", 0.4591, 0.6602, 0.4131], ["O", 0.0409, 0.045, 0.0763], ["O", 0.6941, 0.8702, 0.9427]]}, "run_times": ["r²SCAN and HSE06 on the channel's crystal in our DFT code (8 atoms): 8 s on 16 vCPUs (Intel Xeon).", "melt, quench and vibrations of the glass with PET-MAD, 6 runs (106 atoms): 1,782 to 1,989 s each on 4 vCPUs (AMD EPYC).", "r²SCAN relaxation of the glass in our DFT code, 6 runs (106 atoms): 130 to 614 s each on 16 vCPUs (AMD EPYC, Intel Xeon).", "levels of the glass in our DFT code, once with HSE06 and twice with dielectric-dependent PBE0, 6 runs (106 atoms): 234 to 644 s each on 16 vCPUs (AMD EPYC, Intel Xeon).", "melt and quench of the insulator on the channel with PET-MAD, 10 runs (278 atoms): 662 to 10,137 s each on 16 vCPUs (AMD EPYC, Intel Xeon).", "r²SCAN relaxation of the stack in our DFT code, 10 runs (374 atoms): 207 to 445 s each on 16 vCPUs (AMD EPYC, Intel Xeon)."]}